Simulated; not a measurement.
{"formula": "BiNiPaO6", "space_group": "P312", "property": "electric field gradients and quadrupole couplings", "method": {"name": "r²SCAN+U (U = 2.4 eV on Ni)", "program": "our DFT code", "known_error": "In our tests on 74 crystals, none a known magnet or with a U, 83 quadrupole couplings lay typically 10% from the measured ones, but small ones can be far off, and in four salts with nearly degenerate d orbitals Fe's Mössbauer splittings were mostly 1.6 to 3 times too large."}, "notes": ["The gradients are for atoms at rest. Vzz is the tensor's principal value of largest size. A coupling is the size of eQVzz/h, for the isotope's tabulated quadrupole moment Q (Stone, IAEA, INDC(NDS)-0833, 2021, and for Bi arXiv:2503.19488). The gradients are calculated with harder PAW data than usual, which can change the gradients at elements other than Bi by about a tenth.", "Spin–orbit coupling is left out, which can move the gradients at and beside Bi and Pa. In our tests it moved some heavy elements' by next to nothing, and Bi's in Bi₂Se₃ by over half.", "The gradient at Ni is less sure than the known error says. In our repeats of gradients over 0.3 × 10²¹ V/m² that passed our other checks, our DFT code's and VASP's sizes differed by over a quarter at 17 of 48 sites of Ni and 12 of 44 of Ir, against 4% of all others.", "The gradients are those of the magnetic state, whose order, uneven filling of the orbitals or slight distortion can give a site a gradient or an asymmetry that the structure's symmetry forbids. Where it makes a site's atoms differ, the largest is given. An NQR line leaves out the hyperfine field of that order, which would split it.", "The remaining notes are on the crystal's structure and ground state.", "Few compounds of Pa have been made, so a missing competing phase is likelier than usual.", "In our tests on oxides of divalent Mn or Ni, the gap in r²SCAN with a U was mostly too narrow, by up to 1.8 eV.", "r²SCAN+U can choose the wrong magnetic order, or give one to a crystal that really has none."], "values": {"sites": {"Bi": {"Vzz_1e21_V_per_m2": 6.59, "asymmetry": 0.0, "Vzz_axis": "along c", "isotope": "209Bi", "quadrupole_coupling_size_MHz": 67.3, "highest_NQR_line_MHz": 11.2}, "Ni": {"Vzz_1e21_V_per_m2": 0.172, "asymmetry": 0.01, "isotope": "61Ni", "quadrupole_coupling_size_MHz": 0.675, "highest_NQR_line_MHz": 0.337}, "Pa": {"Vzz_1e21_V_per_m2": null}, "O": {"Vzz_1e21_V_per_m2": 8.36, "asymmetry": 0.79, "isotope": "17O", "quadrupole_coupling_size_MHz": 5.18, "highest_NQR_line_MHz": 1.42}}}, "structure": {"cell": {"a": 5.272, "c": 4.856}, "sites": [["Bi", "1a", 0, 0, 0], ["Ni", "1c", "1/3", "2/3", 0], ["Pa", "1f", "2/3", "1/3", 0.5], ["O", "6l", 0.0074, 0.3372, 0.7631]], "relaxed_in": "r²SCAN+U (U = 2.4 eV on Ni)", "starting_structure": "a calculated one from the Alexandria database"}, "ground_state": {"method": "r²SCAN+U", "program": "our DFT code", "energy_above_hull_meV_per_atom": 61, "magnetic_order": "antiferromagnetic"}, "notes_on_the_results": {"notes": ["In 10²¹ V/m², Vzz comes out as −21.6 (asymmetry 0.00) at Pa. That isn't given as a value, since the f shell may be partly filled, and this calculation can't be relied on for which of its orbitals are filled.", "By Löwdin's projections, Bi's p orbital along the axis of Vzz holds 0.54 electrons, and the two across it 0.57 each on average. These counts move charge from anions to cations, so they compare only between sites with like neighbours, and to about 0.03 electron. In our tests an imbalance of under 0.2 electron followed the gradient poorly."]}, "run_times": {"this_property": ["Our DFT code, r²SCAN+U single point with electric field gradients (18 atoms, 192 k-points, spin-polarised, 800 eV cutoff): 83 s on 16 vCPUs (Intel Xeon).", "Our DFT code, r²SCAN+U single point (18 atoms, 192 k-points, spin-polarised): 37 s on 16 vCPUs (Intel Xeon).", "Together these used 32 vCPU-minutes."]}}